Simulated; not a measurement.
{"formula": "CoRh2O4", "space_group": "Fd-3m", "property": "surface energy and band edges", "of": {"face": "(1 1 1)", "termination": "half a plane of Rh, with Co at 0.61 Å beneath it as cut"}, "method": {"name": "r²SCAN+U (U = 2.3 eV on Co) on a slab", "program": "dft"}, "notes": ["The cut leaves half of one plane on each side, and a face that ends in a whole plane can have very different values.", "The cut breaks 9.5 Rh–O (2.05 Å) and 6.4 Co–O (1.99 Å) bonds per nm², for the two new faces together.", "In the slab, the orbitals that have a U started from the crystal's own filling. The free atoms were slightly shaken. The outer ions' other fillings weren't searched, and one may lie lower.", "The slab is bare and stoichiometric. A learned potential (PET-OMat) chose its cut and starting positions, from which r²SCAN+U relaxed it.", "The remaining notes are on the crystal's structure and ground state.", "In our tests on oxides, the gap in r²SCAN with a U missed measured ones by 0.5 eV on average, and was about as often too wide as too narrow.", "r²SCAN+U can choose the wrong magnetic order, or give one to a crystal that really has none."], "caution": "Some of these results are doubtful; see the notes after them.", "structure": {"origin_choice": 2, "cell": {"a": 8.528}, "sites": [["Co", "8a", 0.125, 0.125, 0.125], ["Rh", "16d", 0.5, 0.5, 0.5], ["O", "32e", 0.26, 0.26, 0.26]], "relaxed_in": "r²SCAN+U (U = 2.3 eV on Co)", "starting_structure": "a calculated one from the Materials Project", "slab": {"atoms": 84, "thickness_A": 14.8, "surface_cell": {"a": 6.03, "b": 10.44, "gamma": 90.0}}}, "values": {"surface_energy_J_per_m2": null, "ionisation_energy_eV": null, "electron_affinity_eV": null}, "ground_state": {"method": "r²SCAN+U", "program": "dft", "energy_above_hull_meV_per_atom": 0, "magnetic_order": "antiferromagnetic"}, "notes_on_the_results": {"notes": ["The slab, or the cell that it's set against, may not have kept the crystal's state of spins and orbitals, since the slab has under a quarter of that cell's gap. So its figures are unreliable, and none is given as a value."], "on_the_method": {"known_error": "None applies, since it gives no value."}}, "run_times": {"this_property": ["The learned potential PET-OMat, first guess at the structure, which DFT may not use (14 atoms): 7 s on 4 vCPUs (AMD EPYC).", "The learned potential PET-OMat, screening and relaxations of candidate slabs, 4 runs: from 59 s (at most 96 atoms, 1 face) to 5.5 min (at most 96 atoms, 7 faces) on 16 vCPUs (AMD EPYC), summing to 13 min.", "r²SCAN+U single point, 25 runs (spin-polarised): from 41 s (42 atoms, 16 k-points, cell with vacuum) to 31 min (84 atoms, 81 k-points, cell with vacuum) on 16 vCPUs (AMD EPYC), summing to 3.3 h.", "r²SCAN+U single point, 6 runs (spin-polarised): from 25 s (14 atoms, 80 k-points) to 78 s (28 atoms, 48 k-points) on 4 vCPUs (AMD EPYC), summing to 4.5 min.", "r²SCAN+U single point (84 atoms, 54 k-points, spin-polarised, cell with vacuum): 12 min on 32 vCPUs (AMD EPYC).", "r²SCAN+U relaxation in a fixed cell, 18 runs (spin-polarised): from 20 s (14 atoms, 80 k-points, 5 steps) to 32 min (70 atoms, 36 k-points, cell with vacuum, 5 steps) on 16 vCPUs (AMD EPYC), summing to 2.4 h.", "r²SCAN+U relaxation in a fixed cell, 2 runs (84 atoms, spin-polarised, cell with vacuum): 12 min (24 k-points, 5 steps) and 18 min (25 k-points, 4 steps) on 32 vCPUs (AMD EPYC).", "HSE06 single point (14 atoms, 4×4×4 k-mesh, spin-polarised): 30 s on 16 vCPUs (AMD EPYC).", "r²SCAN+U single point with band energies (14 atoms, 4×4×4 k-mesh, bands at 1 k-point, spin-polarised): 12 s on 4 vCPUs (AMD EPYC).", "HSE06 single point, with its SCF unconverged, 4 runs (spin-polarised, cell with vacuum): from 17 min to 47 min (both of those: 42 atoms, 16 k-points) on 16 vCPUs (AMD EPYC), summing to 1.7 h.", "r²SCAN+U relaxation in a fixed cell, with its SCF unconverged (84 atoms, 6 k-points, spin-polarised, cell with vacuum): 36 min on 16 vCPUs (Intel Xeon).", "r²SCAN+U relaxation in a fixed cell, unfinished (84 atoms, 6 k-points, spin-polarised, cell with vacuum): 5.0 h on 32 vCPUs (AMD EPYC).", "HSE06 single point, unfinished, 2 runs (56 atoms, 8 k-points, spin-polarised, cell with vacuum): 6.7 h each on 16 vCPUs (AMD EPYC).", "Together these used 527 vCPU-hours.", "These runs were for 7 cuts of its faces together."]}}